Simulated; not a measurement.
{"formula": "PtSb", "space_group": "P6_3/mmc", "property": "relaxed structure and formation energy", "method": {"name": "r²SCAN", "program": "our DFT code", "known_error": "On compounds other than oxides and halides in our tests, it missed measured formation enthalpies by 0.06 eV per atom and volumes by 1.6% on average."}, "notes": ["A learned potential took the relaxation's first steps, and DFT finished it. No distortion of lower symmetry was looked for, except any that an order of spins or orbitals brings, so the crystal may be unstable against one.", "The values with spin–orbit coupling rest on a further run, with no atom moved. All the others leave it out. In our tests on six compounds, our DFT code and VASP differed by 0.01 eV per atom on average in the coupling's effect on the formation energy.", "The hull is built from a list of measured and predicted phases of these elements, in the same method. Most of those were relaxed by a learned potential and then loosely by DFT, which in a few left the potential's cell as it was.", "In our tests the cohesive energies of 22 transition metals missed by 0.4 eV per atom on average, and a compound carries its elements' errors in proportion.", "The states at the Fermi level are averaged over about 0.1 eV.", "The formation energy is relative to fcc Pt and rhombohedral Sb.", "Our list of phases has no other structure of this formula, so none was compared."], "structure": {"cell": {"a": 4.179, "c": 5.528}, "sites": [["Pt", "2a", 0, 0, 0], ["Sb", "2c", "1/3", "2/3", 0.25]], "relaxed_in": "r²SCAN", "before_relaxation": {"source": "a measured one from the Crystallography Open Database", "space_group": "P6_3/mmc", "cell": {"a": 4.126, "c": 5.481}, "sites": [["Pt", "2a", 0, 0, 0], ["Sb", "2c", "1/3", "2/3", 0.25]]}}, "values": {"formation_energy_eV_per_atom": -0.429, "energy_above_hull_meV_per_atom": 12, "cohesive_energy_eV_per_atom": 4.54, "band_gap_eV": 0.0, "states_at_fermi_level_per_eV_per_atom": 0.45, "unenhanced_sommerfeld_coefficient_mJ_per_K2_per_mol_of_atoms": 1.05, "density_g_per_cm3": 12.59, "volume_Å3_per_atom": 20.9, "magnetic_order": "none", "formation_energy_with_spin_orbit_eV_per_atom": -0.392, "band_gap_with_spin_orbit_eV": 0.0, "states_at_fermi_level_with_spin_orbit_per_eV_per_atom": 0.45, "dimensions_of_bonding": 3, "is_polar": false, "nearest_neighbours_Å": {"Pt–Pt": 2.76, "Pt–Sb": 2.78}, "neighbours": {"Pt": "2 Pt at 2.76 Å and 6 Sb at 2.78 Å", "Sb": "6 Pt at 2.78 Å"}, "shortest_distances_of_other_pairs_Å": {"Sb–Sb": 3.67}, "lowest_mixture_of_other_formulas": [{"formula": "Pt3Sb2", "space_group": "R32", "share_of_atoms": 0.625, "formation_energy_eV_per_atom": -0.387, "structure_is_from": "our own calculations"}, {"formula": "PtSb2", "space_group": "Pa-3", "share_of_atoms": 0.375, "formation_energy_eV_per_atom": -0.53, "structure_is_from": "the Materials Project"}], "energy_above_that_mixture_meV_per_atom": 12}, "measured": ["Measured at an unlisted temperature: a = 4.126 Å and c = 5.481 Å (Acta Chemica Scandinavica 23, 2621, 1969; COD 1538731). The relaxed volume is 3.5% larger.", "Measured: band gap 0 eV (B8_1, a metal, no gap).", "Measured: formation enthalpy -105 kJ/mol (298.15 K, direct synthesis calorimetry).", "Measured: volume 20.10 Å³/atom (diffraction).", "Measured: volume 20.20 Å³/atom (diffraction)."], "notes_on_the_results": {"notes": ["The relaxed crystal is itself among the listed phases, one from the Materials Project, and the Materials Project or the COD lists a sample in its space group.", "No lower state came from starting with parallel spins."]}, "run_times": {"relaxation_and_ground_state": ["Our DFT code, r²SCAN single point, 4 runs (4 atoms): from 3 s (567 k-points, light settings) to 13 s (567 k-points, spin-polarised, light settings) on 4 vCPUs, summing to 33 s.", "Our DFT code, r²SCAN relaxation (4 atoms, 567 k-points, 5 steps): 15 s on 4 vCPUs (Intel Xeon).", "Our DFT code, r²SCAN relaxation (4 atoms, 3,072 k-points, 5 steps): 11 s on 16 vCPUs (AMD EPYC).", "Our DFT code, r²SCAN single point with band energies (4 atoms, 700 k-points, bands at 218 k-points): 8 s on 4 vCPUs (AMD EPYC).", "Our DFT code, r²SCAN single point with density of states (4 atoms, 2,156 k-points): 14 s on 4 vCPUs (Intel Xeon).", "Our DFT code, r²SCAN+SOC single point with density of states (4 atoms, 2,156 k-points): 7 s on one H100 GPU.", "Together these used 7.6 vCPU-minutes and 7 s of an H100."]}}